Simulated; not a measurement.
{"series": "Ni adatoms on metals' fcc (100) faces", "what_changes": "the substrate's metal", "about": "These values are gathered from the members' own records, and the series may have further members that aren't given here. A pair of members is compared in the methods that have both. The methods disagree on it if two put it in opposite orders, each by more than any stated margin, and it's otherwise too close to tell if one is within that margin. Signs are counted likewise. A percentage is null where the mean size is within the margin. Agreement between methods doesn't show that they're right.", "quantities": [{"quantity": "barrier for hopping, in the easiest direction, in eV", "methods_and_checks": ["Plane-wave PAW in the DFT code. Sites and paths were searched on a learned potential that was corrected to each member's first method, and were converged in every semilocal one, while any hybrid's values are single points. A barrier for hopping is the highest saddle on the lowest route that was found from the adatom's lowest site to a copy of it, less that site's energy. On flat faces, mostly of metals, r²SCAN+rVV10's barriers have a median error of 26% against 87 measurements, which misses our mark of 20%."], "members": [{"member": "Al(100)", "note": "Its own record lists a doubt, and the adatom is only metastable on the surface.", "r²SCAN+rVV10": 0.385, "PBEsol": 0.389, "RPBE": 0.36}, {"member": "fcc Co(100)", "RPBE": 0.549, "r²SCAN+rVV10": 0.561}, {"member": "Ni(100)", "RPBE": 0.703, "r²SCAN+rVV10": 0.759}, {"member": "Cu(100)", "r²SCAN+rVV10": 0.678, "PBEsol": 0.863, "RPBE": 0.749}, {"member": "Rh(100)", "note": "Its own record lists a doubt.", "r²SCAN+rVV10": 0.839, "PBEsol": 0.835, "RPBE": 0.714}, {"member": "Pd(100)", "note": "Its own record lists a doubt.", "PBEsol": 0.976, "r²SCAN+rVV10": 0.875, "RPBE": 0.826}, {"member": "Ag(100)", "r²SCAN+rVV10": 0.743, "PBEsol": 0.965, "RPBE": 0.757}, {"member": "Ir(100)", "note": "Its own record lists a doubt.", "r²SCAN+rVV10": 0.931, "PBEsol": 0.916, "RPBE": 0.781}, {"member": "Pt(100)", "r²SCAN+rVV10": 0.973, "PBEsol": 1.062, "RPBE": 0.902}, {"member": "Au(100)", "r²SCAN+rVV10": 0.963, "PBEsol": 1.172, "RPBE": 0.94}], "agreement": {"margin": 0.02, "RPBE against r²SCAN+rVV10": {"on_each_member's_sign": {"agree": 10, "disagree": 0}, "on_each_pair's_order": {"agree": 37, "disagree": 4, "too_close_to_tell": 4}, "mean_difference": -0.0426, "mean_absolute_difference_as_percent_of_the_mean_size": 7.7, "mean_absolute_difference_in_changes_between_members_as_percent_of_their_mean_size": 34.3}, "PBEsol against r²SCAN+rVV10": {"on_each_member's_sign": {"agree": 8, "disagree": 0}, "on_each_pair's_order": {"agree": 22, "disagree": 4, "too_close_to_tell": 2}, "mean_difference": 0.0989, "mean_absolute_difference_as_percent_of_the_mean_size": 13.0, "mean_absolute_difference_in_changes_between_members_as_percent_of_their_mean_size": 53.4}}}, {"quantity": "adsorption energy, in eV", "methods_and_checks": ["Plane-wave PAW in the DFT code. Sites and paths were searched on a learned potential that was corrected to each member's first method, and were converged in every semilocal one, while any hybrid's values are single points. An adsorption energy is from the clean slab and the free atom, and is negative where the atom binds. Against 26 measured adsorption energies of metal atoms, nearly all on metals, r²SCAN+rVV10's median error is 26% (0.53 eV; always guessing the measured median gives 15%), and it binds too strongly in 21. That misses our mark of 10%."], "members": [{"member": "Al(100)", "note": "Its own record lists a doubt, and the adatom is only metastable on the surface.", "r²SCAN+rVV10": -5.285, "PBEsol": -6.091, "RPBE": -4.84}, {"member": "fcc Co(100)", "RPBE": -3.581, "r²SCAN+rVV10": -3.783}, {"member": "Ni(100)", "RPBE": -3.522, "r²SCAN+rVV10": -4.167}, {"member": "Cu(100)", "r²SCAN+rVV10": -3.425, "PBEsol": -4.091, "RPBE": -2.958}, {"member": "Rh(100)", "note": "Its own record lists a doubt.", "r²SCAN+rVV10": -4.366, "PBEsol": -4.885, "RPBE": -3.701}, {"member": "Pd(100)", "note": "Its own record lists a doubt.", "PBEsol": -4.562, "r²SCAN+rVV10": -4.217, "RPBE": -3.437}, {"member": "Ag(100)", "r²SCAN+rVV10": -2.947, "PBEsol": -3.555, "RPBE": -2.43}, {"member": "Ir(100)", "note": "Its own record lists a doubt.", "r²SCAN+rVV10": -4.918, "PBEsol": -5.447, "RPBE": -4.236}, {"member": "Pt(100)", "r²SCAN+rVV10": -4.885, "PBEsol": -5.201, "RPBE": -4.014}, {"member": "Au(100)", "r²SCAN+rVV10": -3.691, "PBEsol": -4.232, "RPBE": -3.02}], "agreement": {"margin": 0.02, "all methods": {"on_each_member's_sign": {"agree": 10, "disagree": 0}, "on_each_pair's_order": {"agree": 42, "disagree": 3}}, "RPBE against r²SCAN+rVV10": {"on_each_member's_sign": {"agree": 10, "disagree": 0}, "on_each_pair's_order": {"agree": 42, "disagree": 3}, "mean_difference": 0.594, "mean_absolute_difference_as_percent_of_the_mean_size": 14.3, "mean_absolute_difference_in_changes_between_members_as_percent_of_their_mean_size": 25.3}, "PBEsol against r²SCAN+rVV10": {"on_each_member's_sign": {"agree": 8, "disagree": 0}, "on_each_pair's_order": {"agree": 28, "disagree": 0}, "mean_difference": -0.541, "mean_absolute_difference_as_percent_of_the_mean_size": 12.8, "mean_absolute_difference_in_changes_between_members_as_percent_of_their_mean_size": 19.3}}}, {"quantity": "barrier for exchange with a surface atom, in eV", "methods_and_checks": ["Plane-wave PAW in the DFT code. Sites and paths were searched on a learned potential that was corrected to each member's first method, and were converged in every semilocal one, while any hybrid's values are single points. In an exchange the adatom takes a surface atom's place, and that atom becomes the adatom. On flat faces, mostly of metals, r²SCAN+rVV10's barriers have a median error of 26% against 87 measurements, which misses our mark of 20%."], "members": [{"member": "Ni(100)", "RPBE": 1.044, "r²SCAN+rVV10": 1.181}, {"member": "Cu(100)", "r²SCAN+rVV10": 0.823, "PBEsol": 0.785, "RPBE": 0.67}, {"member": "Rh(100)", "note": "Its own record lists a doubt.", "r²SCAN+rVV10": 1.305, "PBEsol": 1.358, "RPBE": 1.184}, {"member": "Pd(100)", "note": "Its own record lists a doubt.", "PBEsol": 0.684, "r²SCAN+rVV10": 0.709, "RPBE": 0.557}, {"member": "Ag(100)", "r²SCAN+rVV10": 0.483, "PBEsol": 0.462, "RPBE": 0.317}, {"member": "Ir(100)", "note": "Its own record lists a doubt.", "r²SCAN+rVV10": 1.35, "PBEsol": 1.492, "RPBE": 1.199}, {"member": "Pt(100)", "r²SCAN+rVV10": 0.666, "PBEsol": 0.729, "RPBE": 0.514}, {"member": "Au(100)", "r²SCAN+rVV10": 0.265, "PBEsol": 0.25, "RPBE": 0.121}], "agreement": {"margin": 0.02, "r²SCAN+rVV10 against RPBE": {"on_each_member's_sign": {"agree": 8, "disagree": 0}, "on_each_pair's_order": {"agree": 27, "disagree": 0, "too_close_to_tell": 1}, "mean_difference": 0.147, "mean_absolute_difference_as_percent_of_the_mean_size": 21.0, "mean_absolute_difference_in_changes_between_members_as_percent_of_their_mean_size": 3.1}, "PBEsol against RPBE": {"on_each_member's_sign": {"agree": 7, "disagree": 0}, "on_each_pair's_order": {"agree": 19, "disagree": 1, "too_close_to_tell": 1}, "mean_difference": 0.171, "mean_absolute_difference_as_percent_of_the_mean_size": 26.3, "mean_absolute_difference_in_changes_between_members_as_percent_of_their_mean_size": 14.7}}}]}